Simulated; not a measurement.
{"formula": "CsInO2", "space_group": "Pna2_1", "property": "effective masses", "method": {"name": "r²SCAN without spin–orbit coupling or phonons, as the bare bands' conductivity masses, averaged over each edge's carriers at 300 K", "program": "The DFT code and BoltzTraP2 26.3.1", "known_error": "We have no test on bands as narrow as its holes', whose masses depend strongly on the functional, and whose real carriers often hop as small polarons, while in our tests the electrons' masses of 12 semiconductors were 8% off HSE06's."}, "notes": ["A carrier's mass is the harmonic mean over directions.", "The distance to the next band is the least at one k-point, among the states within 0.1 eV of the edge.", "Coordinates of k are in the reciprocal axes of the conventional cell.", "The remaining notes are on the crystal's structure and ground state.", "Another structure of this formula, one from OQMD in space group I-42d, lies 7 meV per atom below the crystal.", "The gap in r²SCAN is typically 20 to 30% too narrow, by our tests."], "structure": {"cell": {"a": 6.175, "b": 9.049, "c": 6.13}, "sites": [["Cs", "4a", 0.0155, 0.1237, 0], ["In", "4a", 0.0323, 0.6247, 0.014], ["O", "4a", 0.0144, 0.5663, 0.3393], ["O", "4a", 0.1544, 0.1927, 0.454]], "relaxed_in": "r²SCAN", "starting_structure": "a calculated one from the Alexandria database"}, "values": {"electron_mass_mₑ": 0.38, "electron_masses_by_direction_mₑ": {"along b": 0.37, "along c": 0.38, "along a": 0.38}, "electron_density_of_states_mass_mₑ": 0.37, "effective_density_of_conduction_states_at_300_K_per_cm3": 5.6e+18, "conduction_bottom_at": "Γ", "distance_to_the_next_conduction_band_eV": 1.8, "hole_mass_mₑ": 6.7, "hole_masses_by_direction_mₑ": {"along a": 4.2, "along b": 8.4, "along c": 11}, "hole_density_of_states_mass_mₑ": 9.7, "effective_density_of_valence_states_at_300_K_per_cm3": 7.6e+20, "valence_top_at": "near k = (0.08, 0, 0.15)", "distance_to_the_next_valence_band_eV": 0.0}, "ground_state": {"method": "r²SCAN", "program": "dft", "energy_above_hull_meV_per_atom": 9, "magnetic_order": "none"}, "notes_on_the_results": {"notes": ["The valence band comes within 0.02 eV of its top at Γ too."]}, "run_times": {"this_property": ["r²SCAN single point with band energies, 6 runs (16 atoms, 36 k-points): from 11 s (bands at 35 k-points) to 50 s (bands at 320 k-points) on 16 vCPUs (Intel Xeon), summing to 2.8 min.", "r²SCAN single point with band energies (16 atoms, 36 k-points, bands at 1 k-point): 24 s on 4 vCPUs (Intel Xeon).", "BoltzTraP2, band interpolation and Boltzmann transport (16 atoms, 11 bands, 398 irreducible k-points): 20 s on 4 vCPUs (AMD EPYC).", "Together these used 47 vCPU-minutes."]}}